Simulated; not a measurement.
{"formula": "GaAs", "space_group": "F-43m", "property": "the gap's shift by zero-point motion and by warming, and its slope", "method": {"name": "the gap with temperature, starting from the crystal as relaxed in r²SCAN", "program": "VASP 6.6.1; our DFT code; the learned potential PET-OMAD; the learned potential PET-MAD", "settings": {"functional": "r2SCAN"}, "run_in": "r²SCAN", "by_quantity": ["band gap: r²SCAN's gap plus its shift to 300 K, by r²SCAN's harmonic phonons, and in part a learned potential's expansion of a structure that it relaxed and DFT didn't", "slope of the gap with temperature, zero-point shift of the gap: r²SCAN's harmonic phonons, and in part a learned potential's expansion of a structure that it relaxed and DFT didn't"], "in_general": "Second-order perturbation theory (Allen, Heine and Cardona, non-adiabatic) shifts the ground state's band edges by PBEsol's or r²SCAN's harmonic phonons, corrected for long polar waves. Thermal expansion comes from a learned potential, which relaxes the crystal itself, and its effect from the ground state's method. Anharmonicity, spin–orbit coupling and excitons are omitted. PBE's zero-point shifts mostly lie within 25% of measured ones (Miglio and others, 2020), and slopes are usually too gentle. A run that names no functional takes r²SCAN where the tool allows that for the crystal, and otherwise PBEsol. In our tests on 15 crystals, r²SCAN's zero-point shifts were 40% over measured ones at the median. PBEsol's shifts are ABINIT's or Quantum ESPRESSO 7.5's, with our own pseudopotentials. r²SCAN's are VASP's, from displaced supercells. Our scripts join the sums and work out α, the expansion, supercells' force constants and, outside ABINIT, the longest waves."}, "structure": {"cell": {"a": 5.666}, "sites": [["Ga", "4a", 0, 0, 0], ["As", "4c", 0.25, 0.25, 0.25]], "relaxed_in": "r²SCAN", "starting_structure": "a measured one from the Crystallography Open Database"}, "values": {"zero-point_shift_of_the_gap_with_r²SCAN's_phonons_in_meV": -66, "shift_of_the_gap_at_300_K_from_the_static_crystal's_with_r²SCAN's_phonons_in_meV": -146, "change_of_the_gap_with_temperature_near_300_K_with_r²SCAN's_phonons_in_meV/K": -0.399, "change_of_the_gap_with_temperature_near_300_K_at_a_fixed_lattice_with_r²SCAN's_phonons_in_meV/K": -0.253, "zero-point_shift_of_the_gap_at_a_fixed_lattice_with_r²SCAN's_phonons_in_meV": -34, "shift_of_the_gap_at_300_K_at_a_fixed_lattice_with_r²SCAN's_phonons_in_meV": -90, "band_gap_at_300_K_with_r²SCAN's_phonons_in_eV": 0.82, "Fröhlich_coupling_α_of_the_more_strongly_coupled_carrier_with_r²SCAN's_phonons": 0.1}, "notes_on_the_results": {"notes": ["The gap with temperature, by the non-adiabatic theory of Allen, Heine and Cardona in VASP, with r²SCAN's electrons and harmonic phonons in the ground state's own cell. Between the ground state's band edges this calculation has a gap of 0.94 eV.", "At a fixed lattice, zero-point motion moves the valence edge (at Γ) by +21 meV and the conduction edge (at Γ) by −13, and so the gap by −34. At 300 K these are +51, −39 and −90 meV.", "For comparison, the long-range field of polar phonons alone would bind a hole by 5 meV (α = 0.14, with ⟨√m⟩² = 0.37 electron masses), and an electron by 2 meV (α = 0.054, with ⟨√m⟩² = 0.052 electron masses). That is Fröhlich's αħω, with ε∞ = 11.6, ε₀ = 13.6 and a mean polar phonon of 36 meV. The Born charges and ε∞ are by perturbation theory in our DFT code, with r²SCAN.", "The phonons' mean energy is 23 meV. The atoms' root mean square displacements along one axis at 0 and 300 K are, in pm: Ga 4.3 and 9.3; As 4.0 and 8.6.", "The thermal expansion is by the quasi-harmonic approximation to first order, in the learned potential PET-OMAD, on a structure that the potential relaxed and DFT didn't. Put on the ground state's own cell, it changes the volume by +0.41% at 0 K and +0.70% at 300 K. In r²SCAN that moves the gap by −33 and −56 meV, with a slope of −0.147 meV/K near 300 K. A second learned potential, PET-MAD, gives its own expansion, likewise of a structure that it relaxed, by which the gap in r²SCAN moves by −32 and −63 meV, with a slope of −0.170 meV/K. Such potentials' expansions are typically 10 to 20% off measurement.", "In all, the gap lies −66 meV from the static crystal's at 0 K, and −146 meV at 300 K. Near 300 K it changes by −0.399 meV/K: −0.253 by vibrations and −0.147 by expansion. With r²SCAN's static gap of 0.96 eV, that leaves 0.82 eV at 300 K.", "The phonons were calculated in one supercell, of 54 atoms and with one wave vector for its electrons, and interpolated to a mesh of 28×28×28, with a correction for longer polar waves. Halving that mesh moves the shifts at 0 and 300 K by 3 and 3 meV, and the slope by 0.00 meV/K."], "on_the_method": {"caveats": ["A second learned potential, PET-MAD, gives its own expansion, likewise of a structure that it relaxed, by which the gap in r²SCAN moves by −32 and −63 meV, with a slope of −0.170 meV/K. Such potentials' expansions are typically 10 to 20% off measurement."]}}, "run_times": {"this_calculation": ["Our DFT code, r²SCAN single point, 8 runs (2 atoms): from 2 s to 8 s (both of those: 9×9×9 k-mesh) on 4 vCPUs (Intel Xeon), summing to 30 s.", "Our DFT code, r²SCAN DFPT permittivity and Born charges with their ground state (2 atoms, 8×8×8 k-mesh, 10×10×10 non-uniform k-mesh for the field's response in a reduced basis): 1.9 min on 4 vCPUs (Intel Xeon).", "The learned potential PET-OMAD, relaxation, and quasi-harmonic phonons in supercells (2-atom unit cell): 16 s on 4 vCPUs (AMD EPYC).", "Our DFT code, r²SCAN single point with band energies, 7 runs (2 atoms, 8×8×8 k-mesh, bands at 32 k-points): 2 to 5 s each on 4 vCPUs (Intel Xeon), summing to 17 s.", "The learned potential PET-MAD, relaxation, and quasi-harmonic phonons in supercells (2-atom unit cell): 25 s on 4 vCPUs (AMD EPYC)."]}}